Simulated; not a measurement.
{"formula": "RaGeN2", "space_group": "Cmce", "property": "refractive index and optical absorption", "method": {"name": "r²SCAN by independent particles, moved to HSE06's gap, without excitons, local fields, phonons or spin–orbit coupling", "program": "dft", "known_error": "In our tests on 54 crystals with direct gaps over 1.2 eV, it missed the refractive index measured below the gap by 3% on average, while Abbe numbers were about a quarter too high, and absorption near the edge was often only half the measured."}, "notes": ["The onsets share the error of HSE06's gap. In our tests on 150 semiconductors to which it gave 1 to 4 eV, HSE06 missed the measured gap by 0.3 eV on average, and was up to about 1 eV too narrow in ionic ones.", "The remaining notes are on the crystal's structure and ground state.", "Nearly all the compounds of Ra from which the hull is built are copies of like elements' compounds, so a missing competing phase is likelier than usual.", "The gap in r²SCAN is typically 20 to 30% too narrow, by our tests."], "structure": {"cell": {"a": 5.877, "b": 12.041, "c": 7.902}, "sites": [["Ra", "8f", 0, 0.1686, 0.0695], ["Ge", "8f", 0, 0.0525, 0.6444], ["N", "8e", 0.25, 0.3854, 0.25], ["N", "8f", 0, 0.1005, 0.4131]], "relaxed_in": "r²SCAN", "starting_structure": "a guess, made by putting other elements into another crystal's structure, with its cell estimated from like compounds, by learned potentials and a fit to DFT's volumes"}, "values": {"refractive_index_at_long_wavelengths": 2.27, "electronic_permittivity": 5.14, "refractive_index_at_589_nm": 2.35, "refractive_index_at_589_nm_by_polarisation": {"along a": 2.36, "along b": 2.34, "along c": 2.34}, "birefringence_at_long_wavelengths": 0.015, "birefringence_at_589_nm": 0.025, "abbe_number": 21, "onset_of_direct_absorption_at_1_per_μm_eV": 3.47, "onset_above_band_gap_eV": 0.39, "onset_of_direct_absorption_at_10_per_μm_eV": 4.29, "direct_absorption_at_589_nm_per_μm": 0, "efficiency_of_an_ideal_solar_cell_0.5_μm_thick_by_direct_absorption_percent": 1.3}, "ground_state": {"method": "r²SCAN", "program": "dft", "energy_above_hull_meV_per_atom": 0, "magnetic_order": "none"}, "notes_on_the_results": {"notes": ["Every transition is moved up by 0.66 eV, which makes the least direct gap 3.11 eV, as in HSE06. The band gap in HSE06 is 3.08 eV, and without phonons nothing is absorbed between the two.", "The transition across r²SCAN's least direct gap, at Γ, is forbidden or nearly so: its Kane energy 2|p|²/m is under 0.01 eV. The first transition at that point whose mean Kane energy is 1 eV or more lies 0.27 eV higher.", "Direct absorption that is under 1 per μm, but can still matter in a thick piece, begins at the least direct gap of 3.11 eV.", "Some polarisation reaches 1 per μm at 3.40 eV, and at 3.72 eV all of them do, a spread of 0.32 eV. By axis, it is first reached at 3.48 eV along a, 3.72 eV along b and 3.40 eV along c.", "Up to 10 eV, the mean ε₂, smoothed by 0.1 eV, has peaks of 6.7 at 6.3 eV and 5.8 at 8.6 eV.", "Sunlight (AM1.5G) offers 1.5 mA/cm² above the band gap of 3.08 eV, of which a film 500 nm thick on a mirror, with no reflection at its front, absorbs 0.5. With only the radiative loss of a perfect absorber with that gap, a film's efficiency would be 1.3%."]}, "run_times": {"this_property": ["HSE06 single point with band energies (16 atoms, 45 k-points, bands at 6 k-points): 15 s on 32 vCPUs (Intel Xeon).", "r²SCAN single point with independent-particle optics, 2 runs (16 atoms, 72 k-points): 39 s (1 k-point for the optics, 45 empty bands) and 14 min (77 empty bands, k·p interpolation between the k-points) on 4 vCPUs (Intel Xeon).", "Together these used 67 vCPU-minutes."]}}